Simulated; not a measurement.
{"formula": "BaMo6Te8", "space_group": "R-3", "property": "band gap", "method": {"name": "HSE06, without phonons or spin–orbit coupling, but for the values that name the coupling", "program": "dft", "known_error": "In our tests HSE06 closed several narrow gaps, of up to 0.3 eV, and an optical one of 0.75 eV. A zero can also be false where the real crystal has a lower symmetry."}, "notes": ["The calculation keeps the crystal's symmetry, so it could miss a gap that needs orbitals or charges to order, or atoms to pair."], "values": {"band_gap_eV": 0.0, "band_gap_with_spin_orbit_eV": 0.0}, "structure": {"cell": {"a": 10.194, "c": 13.124}, "sites": [["Ba", "3a", 0, 0, 0], ["Mo", "18f", 0.0069, 0.1556, 0.4155], ["Te", "6c", 0, 0, 0.2484], ["Te", "18f", 0.006, 0.3585, 0.2494]], "relaxed_in": "r²SCAN+rVV10", "starting_structure": "a guess, made by putting other elements into another crystal's structure, and relaxing or resizing it with learned potentials"}, "ground_state": {"method": "r²SCAN+rVV10", "program": "dft", "energy_above_hull_meV_per_atom": 31, "band_gap_eV": 0.0, "band_gap_with_spin_orbit_eV": 0.0, "magnetic_order": "none"}, "notes_on_the_results": {"notes": ["When HSE06 is made self-consistent with spin–orbit coupling, there is still no gap.", "The remaining notes are on the crystal's structure and ground state.", "The ground state's Fermi level lies about 0.3 eV below a gap of about 0.7 eV, with 2 holes between them for every 15 atoms.", "Spin–orbit coupling takes the ground state's density of states at the Fermi level from 0.42 to 0.31 per eV per atom."]}, "run_times": {"this_property": ["HSE06 single point with band energies (15 atoms, 50 k-points, bands at 9 k-points): 1.9 min on 16 vCPUs (Intel Xeon).", "HSE06 single point (15 atoms, 50 k-points): 47 s on 16 vCPUs (Intel Xeon).", "r²SCAN+SOC single point with band energies (15 atoms, 81 k-points, with a search for the band edges over many further k-points): 46 s on 16 vCPUs (Intel Xeon).", "HSE06+SOC single point with band energies (15 atoms, 50 k-points, bands at 2 k-points): 22 min on 16 vCPUs (Intel Xeon).", "r²SCAN single point (15 atoms, 32 k-points): 8 s on 4 vCPUs (Intel Xeon).", "r²SCAN single point (15 atoms, 250 k-points): 20 s on 16 vCPUs (Intel Xeon).", "r²SCAN single point with band energies (15 atoms, 112 k-points, bands at 112 k-points): 34 s on 16 vCPUs (Intel Xeon).", "Together these used 6.9 vCPU-hours."]}}